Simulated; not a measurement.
{"formula": "Cu2CoSn3S8", "space_group": "R-3m", "property": "magnetic moments under pressure", "method": {"name": "r²SCAN, from cells of slightly less and more volume with the shape and atoms relaxed, at 0 K", "program": "dft", "known_error": "In our tests of r²SCAN on three strongly magnetic metals, the net moment's fall with pressure was within 12% of the measured one in two of them, but three times too small in YFe₂, and in 29 crystals whose d ln m/d ln V was 1 or more, another meta-GGA found no magnetic order in half, and typically differed by a factor of two in the rest."}, "notes": ["The values leave out spin–orbit coupling.", "The remaining notes are on the crystal's structure and ground state.", "Without a U, r²SCAN can turn an insulating sulfide or selenide with moments into a metal, as r²SCAN did GaV₄S₈ in our tests, though most such metals had no gap in HSE06 either.", "r²SCAN can give a metal moments that are too large, or that the real one lacks, and can choose the wrong order."], "caution": "Some of these results are doubtful; see the notes after them.", "values": {"log_moment_slope_with_log_volume": 1.32, "hydrostatic_bulk_modulus_GPa": 83.6}, "structure": {"cell": {"a": 7.297, "c": 17.676}, "sites": [["Cu", "6c", 0, 0, 0.3844], ["Co", "3a", 0, 0, 0], ["Sn", "9d", 0.5, 0, 0.5], ["S", "6c", 0, 0, 0.2519], ["S", "18h", 0.1548, 0.8452, 0.0791]], "relaxed_in": "r²SCAN", "starting_structure": "a calculated one from the Materials Project"}, "ground_state": {"method": "r²SCAN", "program": "dft", "energy_above_hull_meV_per_atom": 2, "magnetic_order": "ferromagnetic"}, "notes_on_the_results": {"notes": ["With 2% less and more volume (steps of 0.02 in ln V), and the shape and atoms relaxed, in the same magnetic order, the pressure changes by +1.75 and −1.59 GPa, which is a bulk modulus of 83.6 GPa. Each 1% of volume changes a by 0.33% and c by 0.34%.", "The integral of the spin density's size, which is 0.12 μB per atom, changes by −2.59% when squeezed and by +2.70% when stretched, so d ln m/d ln V is 1.32. The net moment doesn't change.", "Its elastic constants didn't settle whether the structure is mechanically stable, and these results are for it with its symmetry kept.", "The remaining notes are on the crystal's structure and ground state.", "The Co ions lie on a symmetry axis and, by a rough count from the net moment, may have their d level partly filled. Uniform strains that split it led to no clearly lower state, but no run started from a Jahn–Teller distortion that alternates from ion to ion. So r²SCAN could have missed a gap that needs such a distortion, or an order of the orbitals or charges."]}, "run_times": {"this_property": ["r²SCAN relaxation in a fixed cell, 5 runs (14 atoms, 7×7×7 k-mesh, spin-polarised): from 19 s (1 step) to 46 s (4 steps) on 16 vCPUs (AMD EPYC), summing to 2.5 min."]}}